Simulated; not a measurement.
{"material": "amorphous SiO₂/largely crystalline HfO₂ with an oxide layer of 50% Sm and 50% Te", "family": "dipole layers between amorphous silica and largely crystalline hafnia", "design": {"dopant": "Sm", "codopant": "Te", "share": 50}, "added_cations_1e14_per_cm2": {"Sm": 3.63, "Te": 3.63}, "method": "Learned potentials made this structure. NEP89 quenched the two films, and PET-MAD relaxed them, and then, with every mass set to 25 u, melted the middle of the stack at 5000 K, held it at 3200 K for 4.5 ps, cooled it to 1400 K in 9 ps and then to 100 K, and relaxed it. r²SCAN in our DFT code at 500 eV (PAW, Γ point, dipole correction) then relaxed it for up to 12 steps, towards 0.12 eV/Å. Atoms tagged 0 stayed where the potentials put them, and those tagged 2 moved as one body. The undoped stacks' and crystalline oxides' values were calculated beforehand in our DFT code, with the same PAW files. A threshold shift is the vacuum step of a blank, which is the same stack with a layer of HfO₂, less this stack's. The learned potential is poor for open 4f shells, so it melted Y in place of Sm, and only the DFT relaxation tells the two apart. There Sm is trivalent, with its 4f electrons held in the core, so their levels are left out of the gap.", "check_against_measurements": "This method missed its check: for six elements, differences between mean shifts were 0.32 V off, where 0.25 was allowed and predicting no change gives 0.44. That supports a large change's direction, and not its size. The other quantities are unchecked. No measured shift was compared for Sm. No measured shift was compared for Te.", "limits": "There is no silicon channel, gate metal or fixed charge, and the layer was put at the interface by hand. The potentials have no explicit long-range electrostatics. PET-MAD's energies favour large dipoles more than r²SCAN's do, so it probably exaggerates differences between layers. The slab's free faces can set its gap. The melt's height is fixed by an assumed volume for each oxide, which the added thickness mostly repeats.", "note": "This is one small glass. Its step scatters from glass to glass by 0.6 to 1.2 V, depending on the layer, so only the mean of many is a prediction. A state's shares are as our DFT code divides it among the atoms, and another division would give other shares.", "caution": "Some of these results are doubtful; see the notes after them.", "zero_of_the_shifts": "The blank only adds HfO₂ to HfO₂, which should shift nothing, yet its vacuum step lies 0.26 ± 0.05 V from that of the stack with no layer, for an unknown cause. So the zero of these shifts is unsure by about that much, and those from the blank were mostly more negative than the measured ones.", "threshold_shift_of_all_cells_V": {"mean": -0.492, "standard_error": 0.078, "cells": 128, "mean_from_the_stack_with_no_layer": -0.228}, "r2SCAN": {"vacuum_step_hafnia_less_silica_eV": -0.683, "slab_gap_eV": 3.522, "highest_filled_state_shares": {"O": 0.83, "Si": 0.02, "Hf": 0.01, "Sm": 0.02, "Te": 0.13}, "lowest_empty_state_shares": {"O": 0.45, "Si": 0.02, "Hf": 0.02, "Sm": 0.01, "Te": 0.5}, "threshold_shift_V": -0.939, "largest_force_left_eV_per_angstrom": 0.062, "dopants": {"Sm": {"effective_coordination_number": 5.85, "oxygen_bond_angstrom": 2.323, "share_of_its_oxygens_on_Si": 0.16, "share_of_its_oxygens_on_Hf": 0.58}, "Te": {"effective_coordination_number": 2.93, "oxygen_bond_angstrom": 1.874, "share_of_its_oxygens_on_Si": 0.17, "share_of_its_oxygens_on_Hf": 0.33}}, "Si_O_Si_bridges": 45, "oxygens_on_one_Si": 6, "O_O_bonds": 0}, "structure_from_the_learned_potentials": {"cell_angstrom": [10.5, 10.5, 29.0], "elements": "O Si O Si O O O Si Si Si Si O O O O O O O Si O O O O O O O O Si Si O O O Si Si Si Si O O O O O Si O Si Si O O Si O O O Si Si Si O O Si O O O O O O O O O O Si Si O O Si O O O O Hf O Hf O Hf O O O O O O O Hf O O O O Hf O Hf Hf Hf Hf Hf O O O O O O O O Hf Hf O O O O O O O O Hf Hf O O Hf O Hf O O Hf O Hf O Hf O O Hf O Hf O Hf Hf O Hf O O O O Sm O O Sm Te O O Te Te O O Te O O Sm O O Sm O O", "tags": "1110001101110111100011001101110100101100111100011110000000010000010000011221121111111212211212212211222212111121112221121222222221121121221211221111111111111111111111", "positions_angstrom": [[8.154, 6.61, 11.664], [0.339, 5.91, 14.099], [6.905, 2.401, 9.878], [8.991, 2.382, 6.135], [5.299, 9.043, 7.034], [9.316, 6.219, 5.049], [2.752, 1.496, 10.414], [9.655, 1.154, 10.856], [4.609, 7.704, 7.617], [3.141, 6.648, 13.356], [7.157, 2.585, 11.472], [2.241, 9.447, 10.564], [9.418, 9.768, 7.396], [8.603, 1.904, 11.863], [7.111, 5.348, 9.516], [3.238, 6.939, 11.694], [3.973, 5.311, 9.557], [3.86, 3.095, 7.922], [1.38, 1.75, 6.494], [6.755, 5.609, 5.041], [1.582, 6.915, 13.794], [4.506, 7.734, 9.272], [10.026, 8.776, 5.048], [5.055, 3.831, 5.782], [7.109, 4.159, 11.853], [8.798, 0.689, 9.564], [8.08, 2.36, 7.488], [4.279, 6.621, 10.479], [9.749, 6.392, 11.352], [0.182, 7.729, 11.536], [10.437, 7.407, 7.246], [4.72, 10.257, 10.974], [5.292, 5.45, 5.715], [2.692, 6.386, 6.066], [3.378, 0.034, 10.073], [8.342, 5.941, 8.674], [5.606, 6.342, 11.362], [9.658, 5.824, 9.771], [0.071, 2.704, 6.407], [8.96, 0.892, 5.43], [1.919, 3.865, 9.364], [1.642, 2.292, 9.517], [10.257, 5.474, 12.602], [0.659, 9.102, 10.824], [9.948, 10.167, 5.898], [8.339, 5.241, 7.234], [8.464, 3.611, 5.216], [7.618, 1.451, 8.757], [10.428, 10.388, 11.514], [4.032, 7.669, 14.278], [0.175, 0.903, 18.437], [4.161, 2.634, 6.4], [5.199, 0.071, 7.549], [8.218, 5.172, 5.615], [0.951, 0.298, 5.895], [2.693, 2.35, 5.728], [10.4, 7.28, 5.616], [2.547, 5.174, 7.159], [3.906, 0.121, 8.527], [0.069, 8.882, 9.37], [8.208, 7.57, 8.515], [5.4, 6.366, 7.082], [3.919, 6.022, 5.031], [6.625, 0.3, 8.256], [1.715, 1.569, 8.057], [0.239, 2.21, 10.306], [4.995, 1.237, 6.423], [9.597, 8.398, 8.246], [3.162, 4.442, 8.487], [3.12, 7.67, 6.96], [1.366, 6.71, 5.214], [7.002, 5.61, 11.12], [5.461, 2.646, 20.324], [1.913, 9.665, 23.964], [1.914, 6.167, 23.969], [0.127, 4.226, 18.108], [6.715, 2.692, 18.734], [1.912, 2.664, 23.965], [9.295, 7.84, 19.806], [9.402, 9.988, 14.64], [6.781, 9.788, 18.465], [7.646, 4.546, 15.125], [5.351, 8.064, 18.122], [0.169, 6.134, 20.228], [1.986, 2.022, 16.234], [4.318, 4.417, 21.955], [3.5, 5.13, 13.762], [9.568, 4.423, 21.954], [3.064, 7.916, 23.54], [8.196, 9.618, 19.92], [5.536, 6.313, 20.19], [9.572, 7.915, 21.955], [9.036, 1.94, 15.95], [3.061, 0.915, 23.537], [6.839, 0.918, 22.151], [4.022, 4.373, 19.803], [0.478, 9.665, 22.435], [5.729, 6.167, 22.439], [4.098, 7.962, 19.822], [9.376, 4.438, 19.782], [9.565, 0.922, 21.952], [1.593, 4.417, 22.15], [9.604, 9.669, 23.903], [9.602, 2.669, 23.905], [7.966, 4.381, 18.06], [9.606, 6.167, 23.911], [7.475, 9.831, 16.42], [3.032, 6.155, 19.905], [4.043, 7.769, 16.348], [9.297, 0.944, 19.858], [6.843, 4.418, 22.149], [2.796, 8.147, 18.144], [5.466, 0.969, 18.334], [0.092, 7.985, 18.227], [4.314, 0.916, 21.955], [7.165, 6.166, 23.968], [4.355, 9.668, 23.913], [8.179, 2.772, 20.134], [4.098, 0.854, 19.852], [8.31, 0.917, 23.536], [5.483, 4.397, 18.425], [4.355, 6.164, 23.908], [8.314, 7.916, 23.539], [1.598, 7.916, 22.149], [3.061, 4.414, 23.539], [7.162, 2.669, 23.966], [6.845, 7.915, 22.151], [5.725, 2.668, 22.439], [7.164, 9.665, 23.965], [1.455, 9.685, 18.705], [0.232, 2.715, 20.27], [5.726, 9.666, 22.44], [2.942, 2.63, 20.108], [2.734, 4.131, 18.085], [0.476, 2.667, 22.436], [5.04, 3.716, 15.542], [8.312, 4.417, 23.538], [1.59, 0.916, 22.148], [1.534, 2.519, 18.618], [0.478, 6.168, 22.439], [8.147, 6.118, 19.92], [6.654, 6.162, 18.466], [4.32, 7.922, 21.958], [4.352, 2.666, 23.907], [6.669, 9.737, 13.04], [2.93, 9.619, 20.2], [2.864, 4.164, 15.667], [5.77, 6.394, 16.314], [5.498, 9.649, 20.229], [9.378, 4.049, 16.193], [2.056, 0.268, 15.448], [2.677, 0.809, 18.395], [0.717, 4.535, 14.916], [5.934, 5.166, 14.759], [8.009, 0.639, 15.056], [0.184, 9.61, 20.314], [5.966, 1.914, 12.358], [5.173, 0.199, 12.792], [0.968, 9.694, 16.55], [7.96, 7.833, 18.057], [1.575, 6.159, 18.317], [3.63, 9.859, 15.986], [9.818, 6.639, 15.16], [9.439, 8.453, 16.279], [7.909, 1.05, 18.369], [2.818, 6.251, 16.418]]}, "structure_after_r2SCAN": {"cell_angstrom": [10.5, 10.5, 29.0], "elements": "O Si O Si O O O Si Si Si Si O O O O O O O Si O O O O O O O O Si Si O O O Si Si Si Si O O O O O Si O Si Si O O Si O O O Si Si Si O O Si O O O O O O O O O O Si Si O O Si O O O O Hf O Hf O Hf O O O O O O O Hf O O O O Hf O Hf Hf Hf Hf Hf O O O O O O O O Hf Hf O O O O O O O O Hf Hf O O Hf O Hf O O Hf O Hf O Hf O O Hf O Hf O Hf Hf O Hf O O O O Sm O O Sm Te O O Te Te O O Te O O Sm O O Sm O O", "tags": "1110001101110111100011001101110100101100111100011110000000010000010000011221121111111212211212212211222212111121112221121222222221121121221211221111111111111111111111", "positions_angstrom": [[8.234, 6.472, 11.691], [0.616, 5.717, 13.873], [6.896, 2.375, 9.866], [8.991, 2.382, 6.135], [5.299, 9.043, 7.034], [9.316, 6.219, 5.049], [2.754, 1.496, 10.411], [9.663, 1.161, 10.833], [4.609, 7.704, 7.617], [3.334, 6.59, 13.16], [7.128, 2.518, 11.462], [2.225, 9.451, 10.548], [9.418, 9.768, 7.396], [8.6, 1.888, 11.845], [7.148, 5.299, 9.516], [3.268, 6.964, 11.53], [4.049, 5.297, 9.496], [3.86, 3.095, 7.922], [1.38, 1.75, 6.494], [6.755, 5.609, 5.041], [1.785, 6.818, 13.654], [4.559, 7.751, 9.244], [10.026, 8.776, 5.048], [5.055, 3.831, 5.782], [7.04, 4.093, 11.831], [8.818, 0.698, 9.537], [8.08, 2.36, 7.488], [4.354, 6.611, 10.4], [9.818, 6.345, 11.288], [0.16, 7.732, 11.534], [10.437, 7.407, 7.246], [4.706, 10.207, 10.929], [5.292, 5.45, 5.715], [2.692, 6.386, 6.066], [3.363, 0.028, 10.062], [8.342, 5.941, 8.674], [5.672, 6.362, 11.302], [9.691, 5.836, 9.704], [0.071, 2.704, 6.407], [8.96, 0.892, 5.43], [1.932, 3.875, 9.376], [1.649, 2.299, 9.518], [10.475, 5.357, 12.389], [0.651, 9.098, 10.819], [9.948, 10.167, 5.898], [8.339, 5.241, 7.234], [8.464, 3.611, 5.216], [7.622, 1.444, 8.747], [10.432, 10.398, 11.487], [4.262, 7.637, 13.996], [0.432, 0.744, 18.093], [4.161, 2.634, 6.4], [5.199, 0.071, 7.549], [8.218, 5.172, 5.615], [0.951, 0.298, 5.895], [2.693, 2.35, 5.728], [10.4, 7.28, 5.616], [2.547, 5.174, 7.159], [3.906, 0.121, 8.527], [0.075, 8.87, 9.363], [8.208, 7.57, 8.515], [5.4, 6.366, 7.082], [3.919, 6.022, 5.031], [6.625, 0.3, 8.256], [1.715, 1.569, 8.057], [0.24, 2.229, 10.296], [4.995, 1.237, 6.423], [9.597, 8.398, 8.246], [3.162, 4.442, 8.487], [3.12, 7.67, 6.96], [1.366, 6.71, 5.214], [7.033, 5.554, 11.115], [5.721, 2.487, 19.976], [2.179, 9.503, 23.622], [2.18, 6.005, 23.626], [0.391, 4.014, 17.808], [6.98, 2.529, 18.398], [2.178, 2.502, 23.622], [9.554, 7.685, 19.492], [9.502, 9.762, 14.23], [7.036, 9.629, 18.164], [7.965, 4.47, 14.713], [5.619, 7.904, 17.815], [0.418, 5.971, 19.896], [2.206, 1.809, 15.854], [4.584, 4.255, 21.612], [3.763, 5.07, 13.418], [9.834, 4.261, 21.611], [3.33, 7.754, 23.197], [8.457, 9.464, 19.609], [5.794, 6.143, 19.858], [9.838, 7.753, 21.613], [9.217, 1.658, 15.565], [3.327, 0.753, 23.194], [7.105, 0.756, 21.809], [4.29, 4.21, 19.466], [0.744, 9.503, 22.092], [5.995, 6.005, 22.096], [4.352, 7.801, 19.494], [9.632, 4.275, 19.461], [9.831, 0.76, 21.61], [1.859, 4.255, 21.808], [9.871, 9.507, 23.56], [9.869, 2.508, 23.562], [8.227, 4.224, 17.73], [9.872, 6.005, 23.568], [7.604, 9.649, 16.084], [3.3, 5.996, 19.542], [4.345, 7.668, 16.067], [9.561, 0.779, 19.524], [7.109, 4.256, 21.806], [3.07, 8.026, 17.776], [5.72, 0.82, 17.995], [0.344, 7.865, 17.922], [4.581, 0.754, 21.612], [7.432, 6.004, 23.625], [4.622, 9.506, 23.57], [8.436, 2.609, 19.795], [4.355, 0.702, 19.514], [8.576, 0.755, 23.194], [5.739, 4.236, 18.078], [4.622, 6.002, 23.565], [8.581, 7.754, 23.196], [1.864, 7.754, 21.806], [3.327, 4.252, 23.196], [7.428, 2.507, 23.623], [7.112, 7.753, 21.808], [5.991, 2.506, 22.096], [7.43, 9.504, 23.623], [1.714, 9.538, 18.367], [0.489, 2.54, 19.947], [5.992, 9.504, 22.097], [3.198, 2.474, 19.801], [3.019, 3.926, 17.747], [0.742, 2.505, 22.093], [5.456, 3.596, 15.135], [8.579, 4.255, 23.196], [1.856, 0.754, 21.805], [1.791, 2.356, 18.322], [0.744, 6.006, 22.096], [8.406, 5.95, 19.595], [6.925, 5.988, 18.15], [4.586, 7.76, 21.615], [4.618, 2.504, 23.564], [6.746, 9.552, 12.748], [3.183, 9.455, 19.859], [3.242, 3.92, 15.337], [6.122, 6.285, 15.996], [5.754, 9.497, 19.89], [9.671, 3.792, 15.834], [2.278, 0.079, 15.082], [2.938, 0.663, 18.063], [1.07, 4.313, 14.556], [6.268, 5.112, 14.43], [8.141, 0.41, 14.704], [0.45, 9.466, 19.978], [5.967, 1.785, 12.326], [5.248, 0.024, 12.726], [1.203, 9.525, 16.189], [8.206, 7.688, 17.774], [1.809, 5.992, 17.915], [3.865, 9.758, 15.672], [10.091, 6.312, 14.998], [9.636, 8.26, 15.948], [8.17, 0.879, 18.036], [3.231, 6.085, 16.085]]}, "notes_on_the_results": {"known_limit": "Where our DFT code holds a lanthanide's 4f shell in the core, it uses pslibrary's PAW files with an added f projector. That projector was set by agreement with VASP, so a repeat in VASP isn't wholly independent. "}, "run_times": ["melt and quench of 2 cells with the learned potential PET-MAD, 64 runs (166 atoms): 2,149 to 7,914 s each on 4 vCPUs (AMD EPYC, Intel Xeon).", "r²SCAN relaxation in our DFT code, 128 runs (166 atoms): 129 to 959 s each on 16 vCPUs (AMD EPYC, Intel Xeon).", "HSE06 single point in our DFT code, 4 runs (166 atoms): 522 to 1,186 s each on 16 vCPUs (AMD EPYC, Intel Xeon)."]}